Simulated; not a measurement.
{"formula": "RbClO3", "space_group": "R3m", "property": "dielectric response", "method": {"name": "r²SCAN perturbation theory, at 0 K", "program": "dft", "known_error": "In our tests against measurements, in r²SCAN, electronic permittivities of main-group and closed-shell compounds were typically 4% too high (65 crystals), and static ones under 20 were 4% off (85, mostly measured at room temperature)."}, "notes": ["The indices and the reflectance, at normal incidence, hold well below the gap and above the vibrations, and the polarisability is by Clausius and Mossotti's relation. A single permittivity is a mean over directions, and the single index and the reflectance follow from the mean electronic permittivity. The principal indices are listed lowest first, and the birefringence is their spread.", "Tensors have x along a and y in the plane of a and b, and a Born tensor is that of the atom at its site's listed position, with a row for each direction of the field.", "The listed frequencies are harmonic, at Γ and transverse, with each degenerate set given once. Stability away from Γ wasn't calculated.", "The static permittivity is for a cell that keeps its shape, so it leaves out any part from a piezoelectric strain.", "The remaining notes are on the crystal's structure and ground state.", "The gap in r²SCAN is typically 20 to 30% too narrow, by our tests."], "caution": "The crystal's structure or ground state is in some doubt; see the notes after the results.", "values": {"static_permittivity": 5.39, "electronic_permittivity": 2.39, "ionic_permittivity": 3.0, "refractive_index": 1.55, "principal_refractive_indices": [1.47, 1.585, 1.585], "birefringence": 0.114, "reflectance_below_the_gap": 0.046, "electronic_polarisability_Å3_per_formula_unit": 6.55, "static_permittivity_tensor": [[5.46, 0, 0], [0, 5.46, 0], [0, 0, 5.27]], "electronic_permittivity_tensor": [[2.51, 0, 0], [0, 2.51, 0], [0, 0, 2.16]], "born_charges_e": [{"site": "Rb", "mean": 1.25, "tensor": [[1.29, 0, 0], [0, 1.29, 0], [0, 0, 1.16]]}, {"site": "Cl", "mean": 2.28, "tensor": [[2.9, 0, 0], [0, 2.9, 0], [0, 0, 1.03]]}, {"site": "O", "mean": -1.18, "tensor": [[-1.69, 0.51, 0.56], [0.51, -1.1, -0.32], [0.09, -0.05, -0.73]]}], "infrared_active_frequencies_cm-1": [79, 102, 147, 480, 609, 938, 945], "permittivity_that_each_adds": [1.0, 1.53, 0.1, 0.05, 0.02, 0.01, 0.28], "other_optical_frequencies_cm-1": [130], "highest_polar_longitudinal_frequency_cm-1": 1021}, "measured": ["The measured refractive index is 1.484, for light polarised along c, on a powder (Swanson et al., NBS Circular 539, 1959).", "The measured refractive index is 1.572, for light polarised in the basal plane, on a powder (Swanson et al., NBS Circular 539, 1959).", "An index that is measured with visible or near-infrared light lies above its long-wavelength limit, and the more so the nearer the light is to the gap.", "Measured: refractive index 1.572 (at 589 nm, in the basal plane)."], "structure": {"cell": {"a": 6.077, "c": 8.113}, "sites": [["Rb", "3a", 0, 0, 0], ["Cl", "3a", 0, 0, 0.4665], ["O", "9b", 0.1314, 0.8686, 0.3961]], "relaxed_in": "r²SCAN", "starting_structure": "a measured one from the Crystallography Open Database"}, "ground_state": {"method": "r²SCAN", "program": "dft", "energy_above_hull_meV_per_atom": 97, "magnetic_order": "none"}, "notes_on_the_results": {"notes": ["Of the 3.00 that the ions add to the mean permittivity, 1.53 comes from the vibration at 102 cm⁻¹ (kinetic energy 49% Rb, 29% O and 21% Cl), 1.00 from that at 79 cm⁻¹ (49% Rb, 29% O and 21% Cl) and 0.28 from that at 945 cm⁻¹ (61% O and 39% Cl). The polar vibrations' mean frequency, weighted by what each adds and taken over inverse squares, is 98 cm⁻¹.", "The lowest optical vibration's kinetic energy is 49% Rb, 29% O and 21% Cl, and the highest one's 61% O and 39% Cl.", "The remaining notes are on the crystal's structure and ground state.", "Learned potentials relaxed some other structures of this formula and put them higher, and DFT didn't calculate them, so one may still be lower."]}, "run_times": {"this_property": ["r²SCAN DFPT Γ-point phonons, permittivity and Born charges with their ground state (5 atoms, 108 k-points, further k-points of its own for the field's response): 20 s on 4 vCPUs (Intel Xeon)."]}}